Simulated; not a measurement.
{"formula": "Tl4Br3F2", "space_group": "C2/m", "property": "plasma frequency and Fermi velocity", "method": {"name": "r²SCAN+rVV10", "program": "The DFT code and BoltzTraP2 26.3.1", "known_error": "In our tests on 28 metals, its plasma frequencies missed the measured ones by 13% in the median and were mostly too high, most of all in the magnets Fe and FeSn, at 1.7 and 2.6 times the measured."}, "notes": ["BoltzTraP2 interpolated the bands from 637 irreducible k-points. The sums over the Fermi surface are at 300 K, without spin–orbit coupling. The plasma frequency is Drude's, unscreened. All electrons are taken to have one mean free path λ, which isn't calculated. Correlations that make electrons heavier are left out."], "values": {"plasma_frequency_eV": 1.7, "rms_fermi_velocity_1e5_m_per_s": 2.7, "resistivity_times_mean_free_path_1e-16_ohm_m2": 48.0, "lowest_plasma_frequency_eV": 0.63, "highest_plasma_frequency_eV": 2.48, "resistivity_times_mean_free_path_along_best_axis_1e-16_ohm_m2": 24.2, "resistivity_times_mean_free_path_along_worst_axis_1e-16_ohm_m2": 282}, "structure": {"cell": {"a": 14.108, "b": 4.204, "c": 9.684, "beta": 120.5}, "sites": [["Tl", "4i", 0.1061, 0, 0.421], ["Tl", "4i", 0.3152, 0, 0.8904], ["Br", "2a", 0, 0, 0], ["Br", "4i", 0.3689, 0, 0.2751], ["F", "4i", 0.3115, 0, 0.6406]], "relaxed_in": "r²SCAN+rVV10", "starting_structure": "a calculated one from the Alexandria database"}, "ground_state": {"method": "r²SCAN+rVV10", "program": "dft", "energy_above_hull_meV_per_atom": 70, "magnetic_order": "none"}, "notes_on_the_results": {"notes": ["The plasma frequency is 2.48 eV along b, 1.47 at 12° from [101] and 0.63 at 12° from [10−1], with a root mean square of 1.70. On their own k-mesh, these sums have 0.42 states per eV and atom at the Fermi level.", "The resistivity times λ is 24.2 × 10⁻¹⁶ Ω m² along b, 56.9 at 13° from [101] and 282 at 11° from [10−1], with a harmonic mean of 48.0."]}, "run_times": {"this_property": ["r²SCAN+rVV10 single point with band energies, 5 runs (9 atoms, 200 k-points): from 6 s (bands at 221 k-points) to 25 s (bands at 320 k-points) on 16 vCPUs, summing to 91 s.", "BoltzTraP2, band interpolation and Boltzmann transport, 3 runs (9 atoms, 2 bands): from 3 s (88 irreducible k-points) to 3 s (637 irreducible k-points) on 4 vCPUs (Intel Xeon), summing to 9 s.", "Together these used 25 vCPU-minutes."]}}